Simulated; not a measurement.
{"material": "amorphous SiO₂/largely crystalline HfO₂ with an oxide layer of 75% Rb and 25% Nb", "family": "dipole layers between amorphous silica and largely crystalline hafnia", "design": {"dopant": "Nb", "codopant": "Rb", "share": 75}, "added_cations_1e14_per_cm2": {"Nb": 1.81, "Rb": 5.44}, "method": "Learned potentials made this structure. NEP89 quenched the two films, and PET-MAD relaxed them, and then, with every mass set to 25 u, melted the middle of the stack at 5000 K, held it at 3200 K for 4.5 ps, cooled it to 1400 K in 9 ps and then to 100 K, and relaxed it. r²SCAN at 500 eV (PAW, Γ point, dipole correction) then relaxed it for up to 12 steps, towards 0.12 eV/Å. Atoms tagged 0 stayed where the potentials put them, and those tagged 2 moved as one body. The undoped stacks' and crystalline oxides' values were calculated beforehand in the DFT code, with the same PAW files. A threshold shift is the vacuum step of a blank, which is the same stack with a layer of HfO₂, less this stack's.", "check_against_measurements": "This method missed its check: for six elements, differences between mean shifts were 0.32 V off, where 0.25 was allowed and predicting no change gives 0.44. That supports a large change's direction, and not its size. The other quantities are unchecked. No measured shift was compared for Nb. No measured shift was compared for Rb.", "limits": "There is no silicon channel, gate metal or fixed charge, and the layer was put at the interface by hand. The potentials have no explicit long-range electrostatics. PET-MAD's energies favour large dipoles more than r²SCAN's do, so it probably exaggerates differences between layers. The slab's free faces can set its gap. The melt's height is fixed by an assumed volume for each oxide, which the added thickness mostly repeats.", "note": "This is one small glass. Its step scatters from glass to glass by 0.6 to 1.2 V, depending on the layer, so only the mean of many is a prediction. A state's shares are as the DFT code divides it among the atoms, and another division would give other shares.", "zero_of_the_shifts": "The blank only adds HfO₂ to HfO₂, which should shift nothing, yet its vacuum step lies 0.26 ± 0.05 V from that of the stack with no layer, for an unknown cause. So the zero of these shifts is unsure by about that much, and those from the blank were mostly more negative than the measured ones.", "threshold_shift_of_all_cells_V": {"mean": -1.664, "standard_error": 0.115, "cells": 126, "mean_from_the_stack_with_no_layer": -1.396}, "r2SCAN": {"vacuum_step_hafnia_less_silica_eV": 0.475, "slab_gap_eV": 3.811, "highest_filled_state_shares": {"O": 0.95, "Si": 0.0, "Hf": 0.05, "Nb": 0.0, "Rb": 0.0}, "lowest_empty_state_shares": {"O": 0.53, "Si": 0.15, "Hf": 0.02, "Nb": 0.24, "Rb": 0.05}, "threshold_shift_V": -1.209, "largest_force_left_eV_per_angstrom": 2.525, "dopants": {"Nb": {"effective_coordination_number": 4.59, "oxygen_bond_angstrom": 1.917, "share_of_its_oxygens_on_Si": 0.09, "share_of_its_oxygens_on_Hf": 0.73}, "Rb": {"effective_coordination_number": 5.88, "oxygen_bond_angstrom": 2.958, "share_of_its_oxygens_on_Si": 0.45, "share_of_its_oxygens_on_Hf": 0.52}}, "Si_O_Si_bridges": 48, "oxygens_on_one_Si": 2, "O_O_bonds": 0}, "structure_from_the_learned_potentials": {"cell_angstrom": [10.5, 10.5, 30.0], "elements": "O O Si O O O O O O O Si O O O Si Si O O Si Si O O Si Si O O Si O Si Si O Si Si Si Si Si O Si Si O Si O Si O O O O O Si O O O O O O Si O O O O O O O Si O O Si O O O O O O Hf Hf Hf O O O Hf O O O O O Hf O O O Hf Hf Hf O O O Hf O O O O O Hf O O O O O O O Hf O O O O Hf O Hf O O Hf Hf O O O Hf O O O O O Hf O Hf Hf Hf Hf O Hf O O O Hf O Hf Nb Rb Nb O Rb O Rb O Rb Rb Rb O O O O O", "tags": "1010001011010010111101101000001110001111111110101111000010000010000101112211222121112211111212222121121221212212111112122111222222211112111222211111111111111111", "positions_angstrom": [[8.424, 9.03, 10.209], [10.096, 2.97, 6.319], [1.131, 9.706, 11.604], [10.276, 7.886, 8.442], [8.275, 9.634, 7.799], [0.673, 5.413, 7.561], [8.565, 5.105, 10.533], [6.567, 9.819, 5.654], [1.015, 6.357, 10.008], [1.31, 0.433, 12.644], [7.968, 6.648, 6.668], [6.052, 5.711, 15.871], [10.433, 0.871, 7.864], [6.603, 4.826, 8.66], [6.398, 7.143, 12.156], [10.237, 1.318, 6.309], [4.81, 3.584, 13.298], [0.89, 1.247, 15.333], [8.671, 2.005, 12.463], [1.987, 5.264, 10.834], [8.426, 7.992, 5.812], [3.484, 2.408, 11.353], [6.252, 4.088, 12.67], [3.906, 7.888, 8.218], [3.242, 6.419, 10.95], [9.047, 0.356, 5.685], [1.273, 0.52, 8.695], [5.052, 3.951, 6.839], [8.095, 9.594, 6.186], [8.754, 8.41, 8.751], [6.21, 4.04, 11.039], [3.683, 7.907, 11.17], [3.067, 2.784, 9.828], [2.573, 0.771, 6.155], [4.541, 2.48, 7.289], [5.128, 10.182, 6.319], [2.455, 8.799, 11.786], [1.008, 1.552, 13.783], [8.625, 9.287, 11.816], [7.584, 8.24, 12.536], [6.994, 5.195, 10.165], [4.969, 7.947, 12.228], [3.279, 3.339, 12.677], [2.742, 4.33, 9.69], [2.52, 4.713, 12.379], [2.347, 10.496, 7.59], [7.413, 2.937, 13.07], [4.578, 6.407, 8.069], [9.675, 3.923, 10.334], [0.564, 4.214, 11.046], [6.537, 6.683, 10.602], [8.992, 2.552, 10.966], [7.896, 7.128, 8.237], [5.435, 1.147, 7.001], [3.135, 2.264, 6.493], [9.962, 4.317, 7.281], [10.004, 2.166, 13.369], [4.354, 2.448, 8.896], [2.32, 7.533, 7.979], [6.473, 6.124, 6.311], [8.878, 5.3, 6.558], [1.109, 0.936, 5.474], [4.121, 8.538, 9.71], [0.96, 6.769, 8.455], [9.624, 3.639, 8.728], [4.681, 8.892, 7.205], [5.628, 5.337, 7.462], [1.826, 1.897, 9.325], [3.78, 10.468, 5.395], [10.209, 9.019, 12.085], [2.303, 2.574, 13.723], [0.985, 10.094, 10.01], [5.763, 5.629, 22.594], [7.018, 2.127, 24.175], [1.326, 1.632, 17.348], [6.124, 2.093, 20.453], [8.486, 5.632, 22.781], [5.764, 2.128, 22.593], [5.726, 0.379, 24.55], [8.543, 7.343, 19.113], [5.724, 7.384, 24.55], [1.85, 7.25, 20.706], [3.098, 7.647, 17.479], [2.872, 0.404, 17.196], [0.471, 3.88, 24.542], [9.602, 7.38, 23.068], [7.299, 5.634, 18.771], [9.839, 7.316, 20.972], [10.43, 2.894, 18.698], [8.6, 3.937, 18.991], [8.76, 0.238, 19.092], [7.02, 9.126, 24.175], [7.215, 0.361, 20.744], [3.238, 2.13, 22.79], [5.766, 9.125, 22.592], [9.6, 3.88, 23.067], [0.472, 0.379, 24.543], [2.381, 9.279, 19.573], [8.488, 9.129, 22.782], [9.792, 3.912, 20.948], [7.126, 7.36, 20.626], [4.35, 7.382, 23.08], [8.394, 7.399, 17.066], [8.167, 7.378, 24.598], [2.912, 3.88, 24.602], [4.633, 0.375, 20.934], [5.724, 3.882, 24.55], [2.087, 1.525, 19.445], [8.165, 3.88, 24.594], [1.763, 9.129, 24.175], [9.852, 5.689, 18.937], [0.47, 7.38, 24.543], [4.765, 2.136, 18.907], [4.844, 9.097, 18.894], [5.981, 5.602, 20.409], [7.139, 3.872, 20.536], [0.604, 2.328, 20.491], [0.514, 5.624, 22.586], [8.777, 5.8, 14.767], [1.764, 5.628, 24.174], [7.019, 5.63, 24.175], [2.143, 5.645, 18.939], [4.627, 3.863, 20.926], [10.123, 0.572, 17.69], [9.601, 0.381, 23.069], [3.236, 9.132, 22.79], [2.911, 0.38, 24.605], [3.236, 5.631, 22.788], [0.51, 2.128, 22.588], [8.167, 0.378, 24.597], [4.352, 0.381, 23.081], [10.099, 0.408, 20.764], [0.679, 8.928, 20.525], [3.666, 0.266, 19.015], [6.093, 9.143, 20.473], [4.352, 3.882, 23.078], [4.592, 7.376, 20.883], [3.313, 3.894, 19.198], [4.556, 5.594, 18.94], [0.513, 9.125, 22.588], [8.484, 2.129, 22.781], [1.765, 2.129, 24.174], [2.91, 7.38, 24.603], [0.686, 5.586, 20.427], [3.277, 7.306, 19.225], [3.441, 5.528, 15.808], [7.828, 5.75, 16.274], [8.28, 0.381, 12.224], [5.718, 8.518, 16.434], [1.904, 3.872, 20.682], [5.896, 2.736, 16.41], [7.706, 2.005, 18.883], [0.542, 8.761, 16.393], [6.87, 1.161, 9.578], [0.214, 4.224, 15.426], [6.442, 5.705, 12.982], [8.379, 4.024, 16.963], [2.526, 3.32, 17.401], [10.001, 8.844, 18.973], [7.484, 9.21, 18.846]]}, "structure_after_r2SCAN": {"cell_angstrom": [10.5, 10.5, 30.0], "elements": "O O Si O O O O O O O Si O O O Si Si O O Si Si O O Si Si O O Si O Si Si O Si Si Si Si Si O Si Si O Si O Si O O O O O Si O O O O O O Si O O O O O O O Si O O Si O O O O O O Hf Hf Hf O O O Hf O O O O O Hf O O O Hf Hf Hf O O O Hf O O O O O Hf O O O O O O O Hf O O O O Hf O Hf O O Hf Hf O O O Hf O O O O O Hf O Hf Hf Hf Hf O Hf O O O Hf O Hf Nb Rb Nb O Rb O Rb O Rb Rb Rb O O O O O", "tags": "1010001011010010111101101000001110001111111110101111000010000010000101112211222121112211111212222121121221212212111112122111222222211112111222211111111111111111", "positions_angstrom": [[8.472, 8.992, 10.221], [10.096, 2.97, 6.319], [1.178, 9.691, 11.533], [10.276, 7.886, 8.442], [8.275, 9.634, 7.799], [0.673, 5.413, 7.561], [8.566, 5.066, 10.538], [6.567, 9.819, 5.654], [1.059, 6.396, 10.018], [1.473, 0.534, 12.387], [7.968, 6.648, 6.668], [6.718, 4.176, 14.859], [10.433, 0.871, 7.864], [6.603, 4.826, 8.66], [6.414, 7.204, 12.112], [10.237, 1.318, 6.309], [4.798, 3.567, 13.264], [1.044, 0.85, 15.057], [8.737, 1.907, 12.384], [2.02, 5.268, 10.807], [8.426, 7.992, 5.812], [3.468, 2.42, 11.334], [6.366, 4.119, 12.982], [3.906, 7.888, 8.218], [3.33, 6.386, 10.925], [9.047, 0.356, 5.685], [1.273, 0.52, 8.695], [5.052, 3.951, 6.839], [8.095, 9.594, 6.186], [8.754, 8.41, 8.751], [6.266, 4.144, 11.27], [3.699, 7.895, 11.145], [3.059, 2.781, 9.814], [2.573, 0.771, 6.155], [4.541, 2.48, 7.289], [5.128, 10.182, 6.319], [2.444, 8.729, 11.781], [1.083, 1.488, 13.621], [8.687, 9.256, 11.804], [7.643, 8.237, 12.56], [6.981, 5.167, 10.206], [5.002, 8.035, 12.185], [3.287, 3.365, 12.64], [2.752, 4.328, 9.649], [2.527, 4.73, 12.352], [2.347, 10.496, 7.59], [7.435, 2.695, 12.912], [4.578, 6.407, 8.069], [9.701, 3.915, 10.329], [0.596, 4.233, 11.006], [6.577, 6.698, 10.587], [9.113, 2.482, 10.915], [7.896, 7.128, 8.237], [5.435, 1.147, 7.001], [3.135, 2.264, 6.493], [9.962, 4.317, 7.281], [10.045, 1.957, 13.331], [4.354, 2.448, 8.896], [2.32, 7.533, 7.979], [6.473, 6.124, 6.311], [8.878, 5.3, 6.558], [1.109, 0.936, 5.474], [4.116, 8.569, 9.699], [0.96, 6.769, 8.455], [9.624, 3.639, 8.728], [4.681, 8.892, 7.205], [5.628, 5.337, 7.462], [1.813, 1.887, 9.342], [3.78, 10.468, 5.395], [10.275, 9.044, 12.121], [2.33, 2.587, 13.738], [0.992, 10.02, 9.943], [5.981, 4.052, 22.205], [7.236, 0.55, 23.786], [1.433, 0.236, 16.953], [6.35, 0.506, 20.056], [8.704, 4.054, 22.391], [5.982, 0.551, 22.204], [5.944, -1.199, 24.161], [8.759, 5.779, 18.704], [5.942, 5.807, 24.16], [2.069, 5.711, 20.342], [3.218, 6.008, 17.115], [2.906, -1.074, 16.762], [0.689, 2.303, 24.152], [9.821, 5.802, 22.679], [7.524, 4.067, 18.396], [10.046, 5.777, 20.586], [10.691, 1.397, 18.338], [8.829, 2.404, 18.614], [9.006, -1.351, 18.646], [7.238, 7.549, 23.786], [7.443, -1.227, 20.295], [3.457, 0.553, 22.4], [5.985, 7.547, 22.203], [9.819, 2.302, 22.678], [0.69, -1.198, 24.153], [2.61, 7.726, 19.176], [8.706, 7.551, 22.392], [10.003, 2.343, 20.562], [7.333, 5.812, 20.219], [4.568, 5.805, 22.69], [8.789, 5.761, 16.613], [8.386, 5.8, 24.209], [3.131, 2.302, 24.212], [4.85, -1.213, 20.51], [5.943, 2.305, 24.161], [2.372, 0.03, 19.13], [8.384, 2.302, 24.205], [1.981, 7.551, 23.786], [10.076, 4.145, 18.618], [0.689, 5.802, 24.153], [5.05, 0.533, 18.474], [5.038, 7.538, 18.426], [6.225, 4.036, 20.028], [7.362, 2.296, 20.143], [0.844, 0.762, 20.126], [0.732, 4.046, 22.196], [9.608, 4.343, 14.385], [1.982, 4.05, 23.785], [7.238, 4.052, 23.786], [2.376, 4.055, 18.652], [4.886, 2.243, 20.565], [10.263, -0.958, 17.158], [9.82, -1.197, 22.68], [3.454, 7.555, 22.4], [3.13, -1.197, 24.215], [3.455, 4.054, 22.399], [0.729, 0.55, 22.198], [8.386, -1.199, 24.208], [4.57, -1.197, 22.692], [10.327, -1.16, 20.332], [0.893, 7.38, 20.116], [3.854, -1.268, 18.511], [6.269, 7.586, 20.034], [4.571, 2.305, 22.689], [4.811, 5.836, 20.49], [3.536, 2.277, 18.923], [4.779, 4.014, 18.608], [0.731, 7.548, 22.198], [8.702, 0.552, 22.392], [1.983, 0.552, 23.784], [3.129, 5.802, 24.214], [0.91, 4.024, 20.105], [3.477, 5.768, 18.871], [4.189, 3.784, 15.88], [8.422, 4.211, 15.62], [8.302, 0.308, 12.177], [6.072, 6.926, 15.92], [2.118, 2.314, 20.4], [6.535, 0.877, 15.87], [7.988, 0.466, 18.468], [0.772, 7.358, 15.751], [6.766, 1.189, 9.7], [1.066, 3.747, 16.418], [6.422, 5.885, 13.099], [8.805, 2.575, 16.539], [2.805, 1.78, 17.153], [10.23, 7.287, 18.548], [7.701, 7.62, 18.383]]}, "run_times": ["melt and quench of 2 cells with the learned potential PET-MAD, 64 runs (160 atoms): 2,134 to 6,205 s each on 4 vCPUs (AMD EPYC, Intel Xeon).", "r²SCAN relaxation, 126 runs (160 atoms): 122 to 906 s each on 16 vCPUs (AMD EPYC, Intel Xeon).", "HSE06 single point, 4 runs (160 atoms): 405 to 897 s each on 16 vCPUs (AMD EPYC, Intel Xeon)."]}